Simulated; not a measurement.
{"material": "P6/mmm LaGa₂(10-11) on Cmc2₁ MoP₂(111)", "family": "joints between two conductors", "design": {"substrate": "MoP2", "film": "LaGa2", "fit": 1}, "method": "One abrupt interface between two stoichiometric slabs in vacuum, at 0 K, with the film strained to the substrate. Indices are on the axes of each space group's standard setting. Each crystal was relaxed beforehand in r²SCAN+rVV10 in VASP. The learned potential PET-MAD ranked its faces and endings, and with D3 chose the arrangement, and but for magnetic metals and some other magnets set the film's thinning and inner displacements and each slab's far face, which DFT holds as they are. r²SCAN+rVV10 in our DFT code (PAW, 480 eV, dipole correction) relaxed up to 6 Å on each side of the interface, and the same atoms of each slab alone, for up to three pairs of endings. The values are those of the pair with the highest work of separation less the cost of its two cuts, which is the potential's less what the bare slabs gain in DFT.", "check_against_measurements": {"summary": "The works were compared with published values for 30 pairs. The 6 pairs of solid elements, whose values rest on estimated surface energies, were 0.27 J/m² off (root mean square), but the 24 of a metal on a carbide, nitride or boride, mostly measured as liquid drops and then raised by 28% (the median by which the solid metals' calculated surface energies exceed their liquids' measured surface tensions), were 1.3 J/m² too high on average, and their differences hardly beat predicting none (1.15 against 1.26 J/m²). The work functions of 41 faces, nearly all of elements, were 0.31 eV off, and 0.11 eV too low on average. Works between other compounds, and the distance, are unchecked. About a fifth of the library was added after this comparison: most of its magnets, ordered alloys and semimetals, every crystal of over 24 atoms, and those with Pr, Nd or a noble gas.", "properties": {"work of separation": {"bar": "missed, with an error in a change of 1.18 J/m², against a bar of 0.45 and 1.44 for predicting no change", "least_change_taken_as_resolved": "1.45 J/m²"}, "contact potential": {"bar": "missed, with an error in a change of 0.41 eV, against a bar of 0.30 and 0.82 for predicting no change", "least_change_taken_as_resolved": "0.45 eV"}}}, "warnings": ["Nothing tests how far the two crystals would react in time, or whether this interface could be grown. Other faces, endings or oxygen contents can give very different values."], "substrate": {"formula": "MoP2", "space_group": "Cmc2_1", "lattice_lengths_A": [3.156, 11.183, 4.99], "face": "(111)", "cells_in_the_ending": 1, "outer_planes_before_relaxing": "MoP₂, P at 0.5 Å, Mo at 1.0 Å, P at 1.4 Å", "on_the_relaxed_bare_face": "each element's outermost atom lies at a depth of 0.0 Å for P and 0.3 Å for Mo", "bare_work_function_eV": 4.87}, "film": {"formula": "LaGa2", "space_group": "P6/mmm", "lattice_lengths_A": [4.283, 4.283, 4.457], "face": "(10-11)", "cells_in_the_ending": 1, "outer_planes_before_relaxing": "Ga, La at 0.5 Å, Ga at 1.0 Å, Ga at 2.9 Å", "on_the_relaxed_bare_face": "each element's outermost atom lies at a depth of 0.0 Å for Ga and 0.2 Å for La", "note": "The lattice lengths are the unstrained crystal's, and the bare levels the strained film's.", "bare_work_function_eV": 3.72}, "fit": "4 cells of LaGa₂(10-11) on 3 of MoP₂(111), with [01-1-1] along [3-1-2], in 101.8 Å² and 150 atoms; the film is strained by +2.5% and +0.0% in the plane and −0.7% along its normal", "values": {"work_of_separation_J_per_m2": 2.29, "shortest_distance_across_A": 2.32, "contact_potential_eV": -1.15}, "standard_errors": {}, "definitions": {"work_of_separation_J_per_m2": "The energy to part the interface into two relaxed slabs, with the film still strained.", "shortest_distance_across_A": "The shortest distance between an atom of the substrate and one of the film.", "contact_potential_eV": "The film's work function less the substrate's, on the bare faces that join."}, "search": ["the learned potential PET-MAD, with D3's dispersion, relaxed 32 placings, and has a work of separation of 2.42 J/m² for this one", "MoP₂ ends, before relaxing and in one cell of its face, in MoP₂, P at 0.5 Å, Mo at 1.0 Å, P at 1.4 Å", "LaGa₂ ends, before relaxing and in one cell of its face, in Ga, La at 0.5 Å, Ga at 1.0 Å, Ga at 2.9 Å"], "other_endings": [], "bonding": "shortest distance across 2.32 Å (Ga–P, the film's atom first); contacts within 1.17 times their covalent radii and 0.7 Å of both atoms' shortest: Ga–P 2.0 per nm² at 2.32–2.39 Å, Ga–Mo 7.9 per nm² at 2.60–3.12 Å, La–P 7.9 per nm² at 2.78–3.06 Å, La–Mo 2.0 per nm² at 3.38–3.47 Å", "structure": {"cell_A": [[6.667, 5.842, 0.0], [-10.763, 5.842, 0.0], [0.0, 0.0, 38.4]], "symbols": "P Mo P P Mo P P Mo P P Mo P P Mo P P Mo P P Mo P P Mo P P Mo P P Mo P P Mo P P Mo P P Mo P P Mo P P Mo P P Mo P P Mo P P Mo P P Mo P P Mo P P Mo P P Mo P P Mo P P Mo P P Mo P P Mo P P Mo P P Mo P P Mo P P Mo P Ga La Ga Ga La Ga Ga La Ga Ga La Ga Ga La Ga Ga La Ga Ga La Ga Ga La Ga Ga La Ga Ga La Ga Ga La Ga Ga La Ga Ga La Ga Ga La Ga Ga La Ga Ga La Ga Ga La Ga Ga La Ga Ga La Ga Ga La Ga", "substrate_atoms": 90, "positions_from_the_learned_potential_A": [[-1.94, 6.87, 6.56], [-1.82, 9.11, 7.12], [-6.39, 4.48, 7.39], [-9.27, 5.56, 7.45], [0.14, 6.75, 7.8], [-4.12, 8.7, 7.84], [-1.2, 8.34, 9.18], [-7.68, 4.96, 9.51], [0.32, 5.98, 10.04], [-2.62, 7.17, 10.29], [1.0, 8.37, 10.31], [-3.22, 10.26, 10.51], [-6.98, 4.09, 11.71], [-1.01, 6.54, 12.08], [-4.64, 7.58, 12.64], [-1.73, 8.79, 12.86], [-3.95, 9.96, 12.89], [-3.22, 6.03, 13.12], [-6.11, 5.69, 14.28], [-0.15, 8.13, 14.66], [-3.78, 9.16, 15.24], [-7.54, 4.55, 15.41], [-9.77, 5.69, 15.46], [-2.37, 7.62, 15.75], [0.56, 7.33, 16.95], [-5.98, 3.92, 17.11], [-2.93, 10.77, 17.74], [-0.95, 6.11, 17.87], [-3.03, 7.25, 18.07], [-1.44, 9.22, 18.15], [-7.75, 6.87, 6.56], [3.13, 3.26, 7.12], [-5.53, 10.32, 7.39], [2.35, 5.56, 7.45], [-5.67, 6.75, 7.8], [0.84, 2.86, 7.84], [-7.01, 8.34, 9.18], [3.94, 4.96, 9.51], [-5.49, 5.98, 10.04], [-8.43, 7.17, 10.29], [-4.81, 8.37, 10.31], [1.73, 4.42, 10.51], [4.64, 4.09, 11.71], [-6.82, 6.54, 12.08], [0.32, 1.74, 12.64], [3.22, 2.95, 12.86], [1.01, 4.12, 12.89], [-9.03, 6.03, 13.12], [5.48, 5.67, 14.29], [-5.96, 8.13, 14.66], [1.17, 3.32, 15.23], [4.08, 4.54, 15.5], [1.86, 5.69, 15.48], [-8.16, 7.61, 15.64], [-5.23, 7.27, 16.96], [-5.14, 9.7, 17.27], [1.94, 4.92, 17.85], [-6.74, 6.11, 17.99], [-8.85, 7.24, 17.87], [3.39, 3.31, 18.12], [3.87, 6.87, 6.56], [-2.68, 3.26, 7.12], [-0.58, 4.48, 7.39], [-3.46, 5.56, 7.45], [-0.71, 0.91, 7.8], [-4.97, 2.86, 7.84], [-2.06, 2.5, 9.18], [-1.87, 4.96, 9.51], [6.13, 5.98, 10.04], [3.19, 7.17, 10.29], [0.14, 2.53, 10.31], [-4.08, 4.42, 10.51], [-1.17, 4.09, 11.71], [4.8, 6.54, 12.08], [1.17, 7.58, 12.64], [-2.59, 2.95, 12.86], [-4.8, 4.12, 12.89], [2.59, 6.03, 13.12], [-0.32, 5.68, 14.3], [-1.02, 2.27, 14.69], [-4.61, 3.32, 15.2], [-1.73, 4.53, 15.48], [-3.94, 5.71, 15.48], [-3.21, 1.75, 15.73], [-0.32, 1.41, 16.99], [-0.17, 3.85, 17.25], [-3.83, 4.92, 17.85], [4.91, 6.11, 18.18], [2.73, 7.23, 17.97], [-2.41, 3.32, 18.24], [-1.18, 3.09, 31.84], [0.97, 0.89, 31.59], [1.02, 4.18, 31.21], [5.44, 5.97, 29.36], [-1.16, 3.46, 28.71], [0.96, 0.94, 28.38], [0.99, 2.55, 26.47], [5.42, 5.87, 26.0], [-1.17, 3.34, 25.53], [-3.16, 10.88, 23.73], [1.03, 2.47, 23.13], [5.43, 5.76, 22.82], [-1.18, 1.48, 20.87], [-3.31, 10.68, 20.46], [0.81, 2.67, 19.85], [-5.53, 3.09, 31.84], [3.28, 6.73, 31.59], [-3.34, 4.18, 31.21], [1.08, 5.97, 29.36], [-5.52, 3.46, 28.71], [3.27, 6.78, 28.38], [-3.36, 2.55, 26.47], [1.06, 5.87, 26.0], [-5.53, 3.34, 25.53], [3.2, 4.99, 23.71], [-3.35, 2.44, 23.29], [1.08, 5.91, 22.74], [1.17, 7.29, 20.53], [3.35, 4.94, 20.48], [-3.3, 2.62, 20.33], [-3.22, 8.93, 31.84], [-1.07, 6.73, 31.59], [-7.7, 4.18, 31.21], [-3.28, 5.97, 29.36], [-3.21, 9.3, 28.71], [-1.09, 6.78, 28.38], [-1.06, 8.39, 26.47], [-3.29, 5.87, 26.0], [-3.22, 9.19, 25.53], [-1.11, 4.95, 23.65], [-1.06, 8.28, 23.25], [-3.35, 5.83, 22.85], [-3.3, 7.36, 20.92], [-1.19, 4.94, 20.49], [-1.14, 8.27, 20.25], [3.18, 3.09, 31.84], [-5.43, 6.73, 31.59], [-5.39, 10.02, 31.21], [-7.63, 5.97, 29.36], [3.19, 3.46, 28.71], [-5.45, 6.78, 28.38], [-5.41, 8.39, 26.47], [-7.65, 5.87, 26.0], [3.18, 3.34, 25.53], [-5.55, 4.94, 23.63], [-5.5, 8.26, 23.07], [-7.69, 5.77, 22.61], [-7.64, 7.4, 20.49], [-5.52, 4.86, 20.35], [-5.26, 8.29, 19.71]], "relaxed_positions_A": [[-1.94, 6.87, 6.56], [-1.82, 9.11, 7.12], [-6.39, 4.48, 7.39], [-9.27, 5.56, 7.45], [0.14, 6.75, 7.8], [-4.12, 8.7, 7.84], [-1.2, 8.34, 9.18], [-7.68, 4.96, 9.51], [0.32, 5.98, 10.04], [-2.62, 7.17, 10.29], [1.0, 8.37, 10.31], [-3.22, 10.26, 10.51], [-6.98, 4.09, 11.71], [-1.01, 6.54, 12.08], [-4.64, 7.58, 12.64], [-1.73, 8.79, 12.86], [-3.95, 9.96, 12.89], [-3.22, 6.03, 13.12], [-6.12, 5.68, 14.3], [-0.15, 8.11, 14.66], [-3.8, 9.16, 15.24], [-7.54, 4.52, 15.41], [-9.79, 5.67, 15.48], [-2.38, 7.61, 15.74], [0.57, 7.34, 16.95], [-5.95, 3.9, 17.13], [-2.92, 10.75, 17.76], [-0.95, 6.11, 17.87], [-3.03, 7.24, 18.1], [-1.42, 9.22, 18.16], [-7.75, 6.87, 6.56], [3.13, 3.26, 7.12], [-5.53, 10.32, 7.39], [2.35, 5.56, 7.45], [-5.67, 6.75, 7.8], [0.84, 2.86, 7.84], [-7.01, 8.34, 9.18], [3.94, 4.96, 9.51], [-5.49, 5.98, 10.04], [-8.43, 7.17, 10.29], [-4.81, 8.37, 10.31], [1.73, 4.42, 10.51], [4.64, 4.09, 11.71], [-6.82, 6.54, 12.08], [0.32, 1.74, 12.64], [3.22, 2.95, 12.86], [1.01, 4.12, 12.89], [-9.03, 6.03, 13.12], [5.48, 5.67, 14.31], [-5.96, 8.12, 14.67], [1.15, 3.31, 15.24], [4.06, 4.51, 15.48], [1.84, 5.67, 15.49], [-8.19, 7.58, 15.66], [-5.21, 7.3, 16.99], [-5.15, 9.7, 17.3], [1.93, 4.94, 17.87], [-6.72, 6.1, 17.96], [-8.83, 7.21, 17.95], [3.37, 3.31, 18.12], [3.87, 6.87, 6.56], [-2.68, 3.26, 7.12], [-0.58, 4.48, 7.39], [-3.46, 5.56, 7.45], [-0.71, 0.91, 7.8], [-4.97, 2.86, 7.84], [-2.06, 2.5, 9.18], [-1.87, 4.96, 9.51], [6.13, 5.98, 10.04], [3.19, 7.17, 10.29], [0.14, 2.53, 10.31], [-4.08, 4.42, 10.51], [-1.17, 4.09, 11.71], [4.8, 6.54, 12.08], [1.17, 7.58, 12.64], [-2.59, 2.95, 12.86], [-4.8, 4.12, 12.89], [2.59, 6.03, 13.12], [-0.32, 5.68, 14.3], [-1.01, 2.26, 14.68], [-4.62, 3.31, 15.2], [-1.73, 4.52, 15.46], [-3.95, 5.69, 15.5], [-3.22, 1.73, 15.71], [-0.28, 1.43, 17.01], [-0.18, 3.85, 17.27], [-3.82, 4.93, 17.91], [4.87, 6.12, 18.07], [2.72, 7.24, 18.0], [-2.4, 3.34, 18.25], [-1.18, 3.31, 31.98], [0.97, 1.1, 31.73], [1.01, 4.4, 31.34], [5.44, 6.19, 29.5], [-1.16, 3.68, 28.85], [0.96, 1.16, 28.52], [0.99, 2.77, 26.61], [5.42, 6.09, 26.14], [-1.17, 3.56, 25.67], [-3.15, 11.02, 23.83], [1.04, 2.65, 23.25], [5.44, 5.92, 22.94], [-1.18, 1.69, 21.13], [-3.31, 10.84, 20.51], [0.79, 2.68, 19.88], [-5.54, 3.31, 31.98], [3.28, 6.95, 31.73], [-3.34, 4.4, 31.34], [1.08, 6.19, 29.5], [-5.52, 3.68, 28.85], [3.27, 7.0, 28.52], [-3.37, 2.77, 26.61], [1.06, 6.09, 26.14], [-5.53, 3.56, 25.67], [3.22, 5.16, 23.79], [-3.39, 2.62, 23.35], [1.08, 5.99, 22.79], [1.14, 7.43, 20.67], [3.41, 5.06, 20.5], [-3.33, 2.68, 20.35], [-3.23, 9.15, 31.98], [-1.08, 6.95, 31.73], [-7.7, 4.4, 31.34], [-3.28, 6.19, 29.5], [-3.21, 9.52, 28.85], [-1.09, 7.0, 28.52], [-1.06, 8.61, 26.61], [-3.29, 6.09, 26.14], [-3.22, 9.4, 25.67], [-1.12, 5.15, 23.77], [-1.06, 8.43, 23.34], [-3.34, 5.91, 22.87], [-3.3, 7.43, 20.94], [-1.18, 5.02, 20.5], [-1.16, 8.44, 20.33], [3.18, 3.31, 31.98], [-5.43, 6.95, 31.73], [-5.39, 10.24, 31.34], [-7.64, 6.19, 29.5], [3.19, 3.68, 28.85], [-5.45, 7.0, 28.52], [-5.41, 8.61, 26.61], [-7.65, 6.09, 26.14], [3.18, 3.56, 25.67], [-5.54, 5.15, 23.77], [-5.51, 8.44, 23.14], [-7.68, 5.94, 22.76], [-7.68, 7.62, 20.76], [-5.56, 4.97, 20.4], [-5.29, 8.49, 19.86]], "largest_force_eV_per_A": 0.075}, "run_times": ["structure search with the learned potential PET-MAD and D3 (150 atoms): 255 s on 16 vCPUs (AMD EPYC).", "r²SCAN+rVV10 relaxation of a slab in our DFT code, 3 runs (60 to 150 atoms): 107 to 507 s each on 16 vCPUs (Intel Xeon).", "r²SCAN+rVV10 single point of a slab in our DFT code (150 atoms): 219 s on 60 vCPUs (Intel Xeon).", "r²SCAN+rVV10 single point of a slab in our DFT code, 2 runs (60 to 90 atoms): 89 to 107 s each on 16 vCPUs (Intel Xeon)."]}